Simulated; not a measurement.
{"formula": "K2Zn(SeO3)2", "space_group": "R-3m", "property": "Bader charges", "method": {"name": "r²SCAN, with Bader's analysis of the density", "program": "our DFT code", "known_error": "In our tests on over 100 crystals, our DFT code's and VASP's mean charges of an element differed by 0.01 e in the median, and by about 0.3 e at most, in perchlorates, where our DFT code's match a calculation with all the electrons."}, "notes": ["A Bader charge is not an oxidation state: in a salt it's usually smaller, and in an alloy it also counts how the atoms share the space.", "Our own script averages the atoms' charges, and gives any maximum of the density on a bond between two like atoms of a non-metal or metalloid to those atoms.", "The remaining notes are on the crystal's structure and ground state.", "The gap in r²SCAN is typically 20 to 30% too narrow, by our tests."], "values": {"mean_charges_e": {"K": 0.87, "Zn": 1.4, "Se": 1.98, "O": -1.18}, "mean_basin_volumes_Å3": {"K": 18.2, "Zn": 9.1, "Se": 13.9, "O": 15.0}}, "structure": {"cell": {"a": 5.527, "c": 18.518}, "sites": [["K", "6c", 0, 0, 0.1942], ["Zn", "3a", 0, 0, 0], ["Se", "6c", 0, 0, 0.3687], ["O", "18h", 0.1611, 0.8389, 0.5925]], "relaxed_in": "r²SCAN", "starting_structure": "a calculated one from the Open Quantum Materials Database"}, "ground_state": {"method": "r²SCAN", "program": "our DFT code", "energy_above_hull_meV_per_atom": 0, "magnetic_order": "none"}, "run_times": {"this_property": ["Our DFT code, r²SCAN single point with Bader charges (11 atoms, 245 k-points): 10 s on 4 vCPUs (Intel Xeon)."]}}